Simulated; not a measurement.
{"property": "capture of carriers at a defect's level", "host": "α-quartz SiO₂", "formula": "SiO2", "space_group": "P3_221", "defect": "Pb on a site of Si", "symbol": "Pb_Si", "level": "(-1/-2)", "series": ["Capture at the levels of Pb_Si in α-quartz SiO₂", "Capture at the (-1/-2) level of Pb_Si in α-quartz SiO₂, alone and with a neighbouring defect", "Capture at the (-1/-2) level of defects on a site of Si in α-quartz SiO₂", "Capture at the (-1/-2) level of Pb on a cation's site, in several hosts"], "method": "Every value is calculated by DFT, and not measured, in our plane-wave PAW DFT code. Each is under its method's name: the screened hybrid HSE06; DD-r²SCAN, which is r²SCAN with a share of 1/ε∞ = 0.417 of unscreened exact exchange; the middle-range hybrid HISS; or plain r²SCAN, whose gap is too narrow. The cell has 144 sites, on r²SCAN's lattice, with one mean-value k-point and smooth cutoffs centred on 510 eV (HSE06 and HISS) and 540 eV (DD-r²SCAN and r²SCAN). Each charge's start came from a search of many sites, shapes and spins in r²SCAN and HSE06. HSE06 relaxed those starts. To find two states that a downhill path joins, one charge's structure is then given the other charge and relaxed. Each method relaxed both states at those spins, and followed each along the line through the minima, with closed shells kept unpolarised. Lower electronic states were searched for at both minima's structures, and not at the other points. The points take a looser SCF tolerance than the default, which moved a test's energy by under 0.2 meV. Where the carrier leaves its orbital on the defect, the difference of the two curves is extended as a straight line. Levels have Kumagai and Oba's correction (Phys. Rev. B 89, 195205), and count from that method's own band edges. The ions beyond the cell are added, as a second vibration that a point charge displaces, to the relaxation energies, Huang–Rhys factors, light, barriers and cross-sections. Cross-sections follow Alkauskas, Yan and Van de Walle (Phys. Rev. B 90, 075202), on each method's anharmonic curves. All take HSE06's electron–phonon coupling with the bands within 26 meV of the edge, uncorrected for the cell's charge, and a point charge's Sommerfeld factor at HSE06's harmonic mean mass. That analysis is by our own code. There is no spin–orbit coupling, dispersion term, vibrational entropy or narrowing of the gap by vibrations.", "lab_check": {"result": "This kind missed most of the marks that were set before it was compared with measurements. Only its levels passed. The figures are HSE06's, mostly for Si, Ge and GaN, and no gate oxide or silicon nitride was checked.", "levels": "Passed in HSE06 and DD-r²SCAN, and missed in the other two. 55 of 57 were found, and missed by 0.13 eV on average (10% of the gap), and by up to 0.67. DD-r²SCAN's missed by 0.13, HISS's by 0.18 and r²SCAN's by 0.28. Differences within a host missed by 0.14 eV, which is 90% of their mean size, though those over 0.2 eV had the right sign in 93% of pairs. The only three in oxides (Ga₂O₃ and ZnO) were all about 0.4 eV too shallow (34 to 71% of their depth). HSE06's gaps of GaN and AlN are 8% too narrow, and the other hybrids' 5 to 16% too wide. Oxides' gaps may be further off.", "relaxation_energies": "Missed. 20 were too large by 0.17 eV on average (53% of the measured mean), as an offset and not a factor, and the other hybrids' were larger still. In GaN about 0.07 eV of that comes from how the measured ones are defined. Changes within a host were good to 28%, and those over 0.1 eV had the right sign in 96% of pairs. Ten phonon energies were 37% too low, largely as they leave out the ions beyond the cell.", "light": "Missed. All 16 energies were too low, by 0.45 eV on average (17%; DD-r²SCAN's missed by 12% and HISS's by 11%) and by up to 1.3 in ZnO, though changes over 0.2 eV within a host all had the right sign. Ten widths in GaN were within 11% on average, but their order was unreliable.", "cross_sections": "Missed badly. 30 of 44 got a value. The 16 that release under three times their relaxation energy were off by a median factor of 10, and by up to 10⁵. The other 14 were off by a median factor of about 6,000, and by up to 10¹⁰ or more, nearly all too low, as were all 7 at attractive centres.", "barriers": "Missed. The cross-sections' own had a value for only 11, which missed by 0.02 eV on average, or as much as their size. Of the 16 classical barriers on the curves, 8 were under 0.1 eV, and the rest were 0.12 to 2.3 eV. So a high barrier or a small cross-section here doesn't show that the real capture is slow."}, "known_error": "A random sample, of 69 levels of 25 defects, was repeated in HSE06 in a cell about twice as large, at one k-point. In gaps over 2 eV the levels moved by 0.3% of the gap on average, the relaxation energies by 1.5% of their mean and the barriers by 5% of theirs. In narrower gaps those were 1.3%, 7% and 27%, the last mostly in a few cases. Cross-sections typically moved under twofold, but at worst by over 10⁵ (in Ge). By the later, fuller set of those repeats, about one in nine distances between the minima, and one in seven Huang–Rhys factors, moved by 10% or more. Searching 26 crossings in all coordinates changed their barriers by about 20% of their mean, and lowered 5 by over 0.1 eV. In a small cell, VASP's HSE06 repeated 172 sums of the two relaxation energies to 0.3% of their mean in the wider gaps, and to 0.5% in the narrower. In one more it ended in another electronic state, and was 55% higher. A barrier that rests on an extended curve is rough. Searching 47 defects again, with three times the random moves, found a state that was over 0.1 eV lower at 5 of their 154 stable charges (3%), all in oxides.", "definitions": "Q is the mass-weighted distance along the straight line from the higher charge's minimum (x = 0) to the lower's (x = 1). A charge's relaxation energy is its energy at the other's structure above its own minimum. Its phonon energy is from the cell's curvature along Q about that minimum, and its Huang–Rhys factor counts the phonons in its relaxation. A barrier on the curves is the least classical energy at which the two states meet, with the carrier at its band's edge. Tunnelling or a crossing off the line can make a real activation energy far lower, and a repulsive centre's field adds to it. Marcus's is (released − λ)²/4λ, for the mean relaxation energy λ, where the two are within twofold. A capture is inverted if it releases more than the final charge's relaxation energy. Light's energies are vertical ones, between the level and that band's edge. They're given where they lie in the gap and both charges keep the carrier on the defect, and don't show that it glows. A width is at half height, for a Gaussian. It takes one vibration along the line for all those in the cell, and so is narrower than they would give wherever soft and stiff ones both take part. A cross-section is for direct capture by many phonons alone, into one final structure, and is the coefficient over √(3kT/m), with the density-of-states mass. It leaves out capture through excited or hydrogen-like states, other vibrations, Auger capture and light, so a real one can be far larger. The carrier is taken to be in its band, though many oxides trap holes by themselves. A host's atom between the sites, with an empty site beside it, has sometimes just swung aside by about 1 Å, with its bonds whole. A small v is a vacancy.", "notes_with_values_in_HSE06_unless_they_name_another_method": ["Some of these results are doubtful; see the notes after them."], "band_gap_eV": {"HSE06": 7.82, "DD-r²SCAN": 10.58, "HISS": 8.97, "r²SCAN": 6.61}, "level_above_valence_band_eV": {"HSE06": 4.98, "DD-r²SCAN": 6.73, "HISS": 5.7, "r²SCAN": 4.16}, "distance_between_the_minima_u½Å": {"HSE06": 10.99, "DD-r²SCAN": 11.38, "HISS": 11.27, "r²SCAN": 10.74}, "longest_move_of_an_atom_Å": {"HSE06": 1.1, "DD-r²SCAN": 1.16, "HISS": 1.14, "r²SCAN": 1.06}, "part_of_each_relaxation_energy_from_ions_beyond_the_cell_eV": 0.33, "states": [{"charge": -1, "net_spin_μB": 1, "structure_in_HSE06": "One Pb lies 0.30 Å from a 4-fold site of Si, with 4 O at 2.10 to 2.18 Å.", "relaxation_energy_eV": {"HSE06": 1.89, "DD-r²SCAN": 2.16, "HISS": 2.09, "r²SCAN": 1.75}, "phonon_energy_meV": {"HSE06": 17, "DD-r²SCAN": 19, "HISS": 18, "r²SCAN": 17}, "Huang_Rhys_factor": {"HSE06": 93.0, "DD-r²SCAN": 99.0, "HISS": 100.0, "r²SCAN": 86.0}}, {"charge": -2, "net_spin_μB": 0, "structure_in_HSE06": "One O lies between the sites, with 2 Si at 1.62 to 1.78 Å. One O lies between the sites, with 2 Si at 1.62 to 1.78 Å. One Pb lies 0.67 Å from a 4-fold site of Si, with 4 O at 2.15 to 2.62 Å. A 2-fold site of O is empty, 1.62 Å from the O, 3.55 Å from the O and 1.05 Å from the Pb. A 2-fold site of O is empty, 1.26 Å from the O, 1.01 Å from the O and 3.66 Å from the Pb. The two empty sites are 2.62 Å apart. Of the host's other atoms, these have drawn together: Si–Si from 3.06 to 2.51 Å.", "relaxation_energy_eV": {"HSE06": 1.78, "DD-r²SCAN": 1.93, "HISS": 1.93, "r²SCAN": 1.6}, "phonon_energy_meV": {"HSE06": 34, "DD-r²SCAN": 36, "HISS": 35, "r²SCAN": 33}, "Huang_Rhys_factor": {"HSE06": 45.0, "DD-r²SCAN": 47.0, "HISS": 48.0, "r²SCAN": 41.0}}], "electron_capture": {"reaction": "Pb_Si(-1) + e⁻ → Pb_Si(-2)", "centre": "repulsive", "energy_released_eV": {"HSE06": 2.84, "DD-r²SCAN": 3.85, "HISS": 3.27, "r²SCAN": 2.45}, "barrier_on_the_curves_eV": {"HSE06": "not found, as the level stops moving", "DD-r²SCAN": "not found, as the level stops moving", "HISS": "not found, as the level stops moving", "r²SCAN": "not found, as the level stops moving"}, "Marcus's_barrier_eV": {"HSE06": 0.14, "DD-r²SCAN": 0.4, "HISS": 0.2, "r²SCAN": 0.09}, "emitted_light_eV": {"HSE06": 1.06, "DD-r²SCAN": 1.92, "HISS": 1.34, "r²SCAN": 0.85}, "absorbed_light_that_frees_the_carrier_eV": {"HSE06": 4.73, "DD-r²SCAN": 6.01, "HISS": 5.36, "r²SCAN": 4.2}, "no_cross_section": "The curves give none."}, "hole_capture": {"reaction": "Pb_Si(-2) + h⁺ → Pb_Si(-1)", "centre": "attractive", "energy_released_eV": {"HSE06": 4.98, "DD-r²SCAN": 6.73, "HISS": 5.7, "r²SCAN": 4.16}, "barrier_on_the_curves_eV": {"HSE06": "over 2.5", "DD-r²SCAN": "over 2.5", "HISS": "over 2.5", "r²SCAN": "over 2.5"}, "Marcus's_barrier_eV": {"HSE06": 1.35, "DD-r²SCAN": "over 2.5", "HISS": 1.69, "r²SCAN": 0.92}, "emitted_light_eV": {"HSE06": 3.09, "DD-r²SCAN": 4.57, "HISS": 3.61, "r²SCAN": 2.4}, "its_width_at_0_K_eV": {"HSE06": 0.52, "DD-r²SCAN": 0.53, "HISS": 0.53, "r²SCAN": 0.51}, "absorbed_light_that_frees_the_carrier_eV": {"HSE06": 6.76, "DD-r²SCAN": 8.66, "HISS": 7.63, "r²SCAN": 5.76}, "doubts_on_the_cross_section": "An attractive centre often captures much faster through its hydrogen-like states.", "direct_multiphonon_cross_section_at_300_K_cm²": {"HSE06": "under 1e-24", "DD-r²SCAN": "under 1e-24", "HISS": "under 1e-24", "r²SCAN": 3e-23}, "in_HSE06": {"coupling_eV_per_u½Å": 0.01, "coupling_taken_at": "Pb_Si(-1)", "Sommerfeld_factor_at_300_K": 130.0}}, "agreement_between_methods": {"the_level_lies": {"in the gap's upper half": "HSE06, DD-r²SCAN, HISS and r²SCAN"}, "the_electron's_capture_is": {"inverted": "HSE06, DD-r²SCAN, HISS and r²SCAN"}, "the_hole's_capture_is": {"inverted": "HSE06, DD-r²SCAN, HISS and r²SCAN"}, "range_of_λ_among_the_hybrids_as_percent_of_its_mean": 11}, "atoms_in_HSE06": {"orbital_that_takes_the_carrier": "By Löwdin's projections at x = 0.5 and one k-point, which can make like atoms differ, it has 41% on Pb1 (mostly s), 16% on O4 (mostly p), 16% on O1 (mostly p) and 10% on O3 (mostly p), and 1% on the half of the atoms that is furthest from the defect.", "bonds_and_near_distances_that_change_most_Å_from_-1_to_-2": ["O1–Si2 3.098 → 1.777", "O1–Pb1 2.096 → 2.619", "Si2–Si1 2.944 → 2.515", "O5–Si2 1.619 → 1.779", "O2–Pb1 2.106 → 2.200", "O6–Si2 1.618 → 1.706"], "columns": "atom | place at x = 0, in Å from the defect's middle | move to x = 1, in Å | moments at x = 0 and 1, in μB | Bader charges likewise", "nearest_atoms": ["Pb1 | 0.00 0.00 0.00 | -0.18 0.43 -0.23 | 0.33 0.00 | 1.79 1.44", "O1 | -0.96 1.81 -0.45 | -0.84 0.68 0.22 | 0.10 0.00 | -1.48 -1.66", "O2 | -1.23 -0.66 1.58 | 0.12 0.14 -0.06 | 0.06 0.00 | -1.50 -1.54", "O3 | 1.69 0.74 1.08 | 0.07 -0.52 -0.40 | 0.18 0.00 | -1.45 -1.55", "O4 | -0.52 -1.53 -1.46 | 0.12 0.01 0.25 | 0.23 0.00 | -1.43 -1.55", "Si1 | -1.87 2.10 -1.70 | -0.33 0.20 -0.08 | 0.01 0.00 | 3.33 3.31", "O5 | -2.87 3.29 -1.21 | -0.35 0.26 -0.44 | 0.01 0.00 | -1.67 -1.66", "Si2 | -2.77 4.26 0.08 | 0.08 -0.25 -0.09 | 0.00 0.00 | 3.34 3.33", "O6 | -3.32 5.69 -0.45 | -0.01 -0.13 0.09 | 0.00 0.00 | -1.67 -1.66"]}, "curves_in_HSE06": {"columns": "x | Q in u½Å | the cell's energy in eV above its own minimum, of Pb_Si(-1) | of Pb_Si(-2). Brackets mark a point that the curve leaves out, as one charge's electrons are changing their state there or before it, and a dash one that wasn't obtained.", "points": ["-0.64 | -6.99 | 2.607 | 3.849", "-0.48 | -5.32 | 1.418 | 2.786", "-0.34 | -3.70 | 0.631 | 2.091", "-0.20 | -2.15 | 0.193 | 1.695", "0.00 | 0.00 | 0.000 | 1.448", "0.10 | 1.10 | 0.039 | 1.397", "0.20 | 2.20 | 0.139 | 1.359", "0.30 | 3.30 | 0.279 | 1.305", "0.40 | 4.39 | 0.439 | 1.215", "0.50 | 5.49 | 0.607 | 1.071", "0.60 | 6.59 | 0.770 | 0.869", "0.70 | 7.69 | 0.927 | 0.618", "0.80 | 8.79 | 1.084 | 0.347", "0.90 | 9.89 | 1.271 | 0.110", "1.00 | 10.99 | 1.559 | 0.000", "1.12 | 12.31 | 2.246 | 0.272", "1.17 | 12.87 | 2.762 | 0.636", "1.24 | 13.60 | 3.755 | 1.457", "1.30 | 14.25 | 5.096 | 2.671"]}, "host_crystal": {"primitive_cell_Å": ["4.9192 0.0000 0.0000", "-2.4596 4.2602 0.0000", "0.0000 0.0000 5.4160"], "supercell_matrix": [[-2, 1, 0], [-2, -3, 0], [2, 1, 2]], "nearest_image_Å": 13, "means_over_directions_in_r²SCAN": {"optical_permittivity": 2.4, "static_permittivity": 4.5, "mean_longitudinal_optical_phonon_meV": 124}, "masses_of_one_band_and_valley_in_HSE06": {"electron": {"density_of_states": 0.49, "harmonic_mean": 0.49}, "hole": {"density_of_states": 4.2, "harmonic_mean": 3.0}}}, "notes_on_the_results": {"notes_with_values_in_HSE06_unless_they_name_another_method": ["In HSE06, DD-r²SCAN, HISS and r²SCAN the level stops moving along the line before it reaches the conduction band. An excited state, which an extended curve may follow, or other motions could still take it there, so this doesn't show that electrons are captured slowly.", "In HSE06, DD-r²SCAN, HISS and r²SCAN an atom moves by over 0.6 Å, so one straight vibration describes the change only roughly.", "In r²SCAN the bound on the hole's barrier holds only on this straight line. Two parabolas with the mean relaxation energy would cross at under half that height, so a bent path may be far lower.", "A level that involves a strongly relaxed state can depend on the cell. "]}, "run_times": ["HSE06 relaxation and search for lower electronic states in our DFT code, 3 runs (144 atoms): 20 to 25 s each on one H200.", "HSE06 in our DFT code: both charges' relaxations, the points of both curves, and the searches for lower electronic states (144 atoms): 170 s on one H200.", "HSE06 relaxation of the perfect supercell, and band edges in the primitive cell, in our DFT code (144 atoms): 15 s on one H200.", "HSE06 electron–phonon couplings with the band edges in our DFT code (144 atoms): 108 s on one H200.", "DD-r²SCAN in our DFT code: both charges' relaxations, the points of both curves, and the searches for lower electronic states (144 atoms): 246 s on one H200.", "DD-r²SCAN relaxation of the perfect supercell, and band edges in the primitive cell, in our DFT code (144 atoms): 14 s on one H200.", "HISS in our DFT code: both charges' relaxations, the points of both curves, and the searches for lower electronic states (144 atoms): 219 s on one H100.", "HISS relaxation of the perfect supercell, and band edges in the primitive cell, in our DFT code (144 atoms): 24 s on one H200.", "r²SCAN in our DFT code: both charges' relaxations, the points of both curves, and the searches for lower electronic states (144 atoms): 688 s on 32 vCPUs (AMD EPYC).", "r²SCAN relaxation of the perfect supercell, and band edges in the primitive cell, in our DFT code (144 atoms): 10 s on 32 vCPUs (AMD EPYC)."]}